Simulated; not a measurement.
{"formula": "Y6RuSb2", "space_group": "P-62m", "property": "a calculation that gave no result", "of": {"calculation": "the spins' linear response", "settings": {"transition": "Curie", "functional": "r2SCAN"}}, "method": {"name": "the spins' linear response, for the crystal as relaxed in r²SCAN+rVV10", "program": "dft"}, "notes": ["The remaining notes are on the crystal's structure and ground state.", "r²SCAN+rVV10 can give a metal moments that are too large, or that the real one lacks, and can choose the wrong order."], "caution": "The crystal's structure or ground state is in some doubt; see the notes after the results.", "structure": {"cell": {"a": 8.208, "c": 4.171}, "sites": [["Y", "3f", 0.4009, 0, 0], ["Y", "3g", 0.7633, 0, 0.5], ["Ru", "1a", 0, 0, 0], ["Sb", "2d", "1/3", "2/3", 0.5]], "relaxed_in": "r²SCAN+rVV10", "starting_structure": "a calculated one from the Open Quantum Materials Database"}, "ground_state": {"method": "r²SCAN+rVV10", "program": "dft", "energy_above_hull_meV_per_atom": 8, "magnetic_order": "ferrimagnetic"}, "notes_on_the_results": {"notes": ["The calculation in r²SCAN gave no ordering temperature. The response couldn't be completed, as happens where a moment dies on the finer mesh or the state is unstable, so there are no values.", "The remaining notes are on the crystal's structure and ground state.", "In its magnetic order, a distortion strains the crystal by up to 0.2% and shifts atoms by up to 0.02 Å, which is averaged out in the structure that is given."]}, "run_times": {"this_calculation": ["r²SCAN single point (9 atoms, 64 k-points, spin-polarised, light settings): 23 s on 4 vCPUs (AMD EPYC).", "r²SCAN single point with exchange couplings, stopped by an error (9 atoms, 384 k-points, spin-polarised): 2.2 min on 16 vCPUs (AMD EPYC).", "Together these used 37 vCPU-minutes."]}}